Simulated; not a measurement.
{"formula": "InN", "space_group": "P6_3mc", "property": "point defect", "of": {"defect": "In on N's site"}, "method": {"name": "r²SCAN supercell at one k-point, searched from several starting structures in PBEsol, relaxed in VASP, given its energies by single points in our DFT code, corrected for its size, and set against HSE06's band edges, with VASP's changes of energy in a larger supercell of 140 atoms", "program": "VASP 6.6.1 for the supercells' structures, with our DFT code for their energies, our DFT code for the band edges and the permittivity, and pydefect 0.10.1 for the correction", "known_error": "This sort of defect wasn't checked systematically, but donors' levels deeper than 0.1 eV were 0.4 eV from measured ones on average, and anion vacancies' 0.6 eV; formation energies were 0.5 eV off for Schottky and Frenkel pairs, nearly all in halides, and a like calculation of neutral oxygen vacancies was 0.8 eV off; those tests had no larger supercell and no host whose gap r²SCAN closes. All those tests but the oxygen vacancies' had VASP's energies for the supercells, and not our DFT code's. The cells weren't relaxed again in our DFT code, which would usually change the energies only slightly."}, "notes": ["Charges from +4 to −2 were calculated, in a supercell of 72 atoms whose images lie 10.6 Å apart. There, at one mean-value k-point, away from Γ, VASP relaxed 34 defect structures with PBEsol, and then, with r²SCAN, the best at each charge that the defect held. A relaxation stops, often at its first step in the second functional, once it is predicted to gain under 4 meV more in the first or 8 meV in the second, and that gain is counted. One that runs out of steps may have up to 50 meV left. The size correction (after Kumagai and Oba) uses a static permittivity of 13.3 to 15.8 by axis, from our DFT code's perturbation theory with r²SCAN. That functional gives this crystal a direct gap of only 0.07 eV, so the permittivity is a rough one, from a coarse k-mesh that avoids the points of high symmetry."], "caution": "Some of these results are doubtful; see the notes after them.", "structure": {"cell": {"a": 3.548, "c": 5.722}, "sites": [["In", "2b", "1/3", "2/3", 0], ["N", "2b", "1/3", "2/3", 0.3794]], "relaxed_in": "r²SCAN", "starting_structure": "a measured one from the Crystallography Open Database"}, "values": {"host_band_gap_eV": 0.67, "stable_charges": [4, 3, 2, 1, 0], "further_charges_may_be_stable": true, "transition_levels": [{"charges": "+4/+3", "above_valence_band_eV": 0.6, "below_conduction_band_eV": 0.07, "kind": "shallow donor"}, {"charges": "+3/+2", "above_valence_band_eV": 0.63, "below_conduction_band_eV": 0.04, "kind": "shallow donor"}, {"charges": "+2/+1", "above_valence_band_eV": 0.66, "below_conduction_band_eV": 0.02, "kind": "shallow donor"}, {"charges": "+1/0", "above_valence_band_eV": 0.67, "below_conduction_band_eV": 0.0, "kind": "shallow donor"}], "formation_energy_with_fermi_level_at_valence_band_top_eV": {"+4": 0.3, "+3": 0.9, "+2": 1.54, "+1": 2.19, "0": 2.86}, "formation_energy_with_fermi_level_in_mid_gap_eV": null, "growth_for_these_energies": {"chemical_potentials_from_elements_at_0_K_eV": {"In": 0.0, "N": -0.2}, "in_equilibrium_with": ["elemental In"]}}, "ground_state": {"method": "r²SCAN", "program": "our DFT code", "energy_above_hull_meV_per_atom": 0, "magnetic_order": "none"}, "notes_on_the_results": {"notes": ["Aligned by the mean electrostatic potential, HSE06's valence-band top lies 0.47 eV below r²SCAN's, and its conduction-band bottom 0.12 eV above r²SCAN's, whose gap is 0.08 eV with the supercell's settings. Unless it is said below, a deep level stays put while those edges move, so its depth changes by that edge's shift.", "The formation energies and levels are from single points in our DFT code with r²SCAN, at the same k-point, on the structures that VASP relaxed: the perfect cell's and the defect's at charges of +4, +3, +2, +1, 0, −1 and −2. The elements' energies are our DFT code's too, as the chemical potentials are. The structures, the spins, the orbitals that decide which states count, the band masses and the changes in the larger supercell are VASP's. So are r²SCAN's own gap and band edges above.", "With r²SCAN, VASP also relaxed the states that are stable or nearly so in a larger supercell, of 140 atoms whose images lie 13.6 Å apart, and corrected them likewise. That changed their energies by +0.09 eV at +4. The results include those changes, while the structures and any other state's energy are the first cell's. Counting from the valence-band top, the first cell alone gave (+4/+3) shallow, about 0.067 eV from the conduction-band bottom by a hydrogen-like model; (+3/+2) shallow, about 0.038 eV from the conduction-band bottom by a hydrogen-like model; (+2/+1) shallow, about 0.017 eV from the conduction-band bottom by a hydrogen-like model; (+1/0) shallow, under 0.01 eV from the conduction-band bottom by a hydrogen-like model.", "The level (+4/+3) is shallow: no deeper state of its electron was found by a search that began in PBEsol, and a hydrogen-like model with a calculated band mass of 0.062 free-electron masses binds it by roughly 0.067 eV. The level (+3/+2) is shallow: no deeper state of its electron was found by a search that began in PBEsol, and a hydrogen-like model with a calculated band mass of 0.062 free-electron masses binds it by roughly 0.038 eV. The level (+2/+1) is shallow: no deeper state of its electron was found by a search that began in PBEsol, and a hydrogen-like model with a calculated band mass of 0.062 free-electron masses binds it by roughly 0.017 eV. The level (+1/0) is shallow: no deeper state of its electron was found by a search that began in PBEsol, and a hydrogen-like model with a calculated band mass of 0.062 free-electron masses binds it by under 0.01 eV.", "At a charge of +4, it has 3 N at 2.32 to 2.36 Å and 1 In at 2.82 Å, where N had 4 In at 2.16 Å, and lies 1.5 Å off the site, and one In atom has moved 1.6 Å away from the defect's site.", "By these energies the crystal can't form from N₂ at 1000 K and 1 bar (−1.03 eV for N), so the growth that needs the least of that gas is taken, whether or not it is the best.", "These numbers aren't settled, and are only for information. In mid-gap the formation energy came out at 1.64 eV.", "With the Fermi level at the valence-band top, the formation energy is 7.19 eV at a charge of −1 and 9.57 eV at −2. By these runs those charges are never stable, and in a larger cell the defect may not keep them.", "The size correction reaches 2.5 eV in the first supercell, so the energy at a charge of +4 is less sure. No charge more positive than +4 was calculated, though it may reach one, so a level may be missing, and the formation energy too high. With so narrow a gap in r²SCAN the bands are far from parabolic, so the band mass is rough, and so is a shallow level's depth. Only the nearest neighbours are listed, so longer bonds may be left out.", "The remaining notes are on the crystal's structure and ground state.", "In r²SCAN, a gap as narrow as this crystal's is often half the real one, or less."]}, "run_times": {"this_property": ["Our DFT code, r²SCAN single point, 10 runs: from 3 s (4 atoms, 196 k-points) to 2.2 min (72 atoms, 1 k-point, spin-polarised, charged cell) on 4 vCPUs, summing to 11 min.", "Our DFT code, HSE06 single point with band energies, 2 runs (4 atoms, 320 k-points): 15 s (bands at 1 k-point) and 22 s (bands at 3 k-points) on 16 vCPUs (AMD EPYC).", "Our DFT code, r²SCAN single point with band energies (4 atoms, 320 k-points, bands at 4 k-points): 4 s on 4 vCPUs (AMD EPYC).", "Our DFT code, r²SCAN DFPT permittivity and Born charges with their ground state (4 atoms, 144 k-points): 38 s on 4 vCPUs (AMD EPYC).", "Our DFT code, r²SCAN DFPT Γ-point phonons with their ground state (4 atoms, 144 k-points): 2.7 min on 4 vCPUs (AMD EPYC).", "pydefect, finite-size charge corrections, 34 runs: 2 to 3 s each on 4 vCPUs, summing to 72 s.", "Its runs, timed or not, include those on the perfect crystal, and any on an element, but not those behind its hull of competing phases."]}}